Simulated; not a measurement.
{"formula": "SrV3O8", "space_group": "C2/m", "property": "band gap and magnetic moments under pressure", "method": {"name": "r²SCAN+U (U = 1 eV on V), from cells of slightly less and more volume with the shape and atoms relaxed, at 0 K", "program": "dft", "known_error": "In our tests of r²SCAN on nine mostly stiff crystals without moments, the gap's dE/d ln V was on average 1.0 eV from the measured one and its dE/dP 7 meV per GPa, though a soft crystal's error per GPa can be many times that, and those tests say nothing of a magnet's slopes."}, "notes": ["The remaining notes are on the crystal's structure and ground state.", "r²SCAN+U can choose the wrong magnetic order, or give one to a crystal that really has none.", "A U can give moments to a compound with one d electron that really has none, as it does the metal SrVO₃, and VO₂, whose ions really pair."], "caution": "Some of these results are doubtful; see the notes after them.", "structure": {"cell": {"a": 8.429, "b": 5.587, "c": 7.197, "beta": 93.03}, "sites": [["Sr", "2a", 0, 0, 0], ["V", "2c", 0, 0, 0.5], ["V", "4i", 0.3689, 0, 0.7169], ["O", "4i", 0.2158, 0, 0.5473], ["O", "4i", 0.3, 0, 0.927], ["O", "8j", -0.0198, 0.2412, 0.697]], "relaxed_in": "r²SCAN+U (U = 1 eV on V)", "starting_structure": "a calculated one from the Open Quantum Materials Database"}, "values": {"gap_slope_with_pressure_meV_per_GPa": -13.7, "gap_slope_with_log_volume_eV": 0.7, "least_direct_gap_slope_with_log_volume_eV": 0.64, "log_moment_slope_with_log_volume": 0.13, "hydrostatic_bulk_modulus_GPa": 51.3}, "ground_state": {"method": "r²SCAN+U", "program": "dft", "energy_above_hull_meV_per_atom": 10, "band_gap_eV": 0.95, "magnetic_order": "ferromagnetic", "kind_of_order_is_decided_in_this_method": false}, "notes_on_the_results": {"notes": ["With 2% less and more volume (steps of 0.02 in ln V), and the shape and atoms relaxed, in the same magnetic order, the pressure changes by +1.03 and −1.02 GPa, which is a bulk modulus of 51.3 GPa. Each 1% of volume changes a by 0.65%, b by 0.05% and c by 0.27%, and the angles too.", "The r²SCAN+U gap changes by −13 meV when squeezed and by +16 meV when stretched, so dE/d ln V is 0.70 eV and dE/dP is −13.7 meV per GPa.", "The least direct gap changes by −10 meV when squeezed and by +16 meV when stretched, so its dE/d ln V is 0.64 eV and its dE/dP is −12.4 meV per GPa. The two sides differ, so that slope is rough.", "The integral of the spin density's size, which is 0.10 μB per atom, changes by −0.25% when squeezed and by +0.28% when stretched, so d ln m/d ln V is 0.13. The net moment doesn't change.", "A slope of under 1 eV in the volume is within the method's error, so even its sign is unsure.", "The remaining notes are on the crystal's structure and ground state.", "The magnetic order is undecided, since the lowest states are too close to rank with confidence.", "The gap depends on the order: in r²SCAN+U and on the same k-points, another state, with opposed spins and no net moment, has a gap that is 0.17 eV wider."]}, "run_times": {"this_property": ["r²SCAN+U relaxation in a fixed cell, 7 runs (12 atoms, 240 k-points, spin-polarised): from 16 s (2 steps) to 51 s (6 steps) on 16 vCPUs, summing to 4.2 min.", "r²SCAN+U single point with band energies, 3 runs (12 atoms, 240 k-points, spin-polarised): from 15 s (bands at 54 k-points) to 16 s (bands at 53 k-points) on 16 vCPUs (AMD EPYC), summing to 46 s.", "Together these used 79 vCPU-minutes."]}}